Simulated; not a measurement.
{"formula": "Y12Cu5Al", "space_group": "Immm", "property": "electric field gradients and quadrupole couplings", "method": {"name": "r²SCAN", "program": "dft", "known_error": "In our tests on 74 crystals, 83 quadrupole couplings of various elements lay typically 10% from the measured ones, and within 25% four times in five, though small ones can be far off."}, "notes": ["The gradients are for atoms at rest. Vzz is the tensor's principal value of largest size. A coupling is the size of eQVzz/h, for the isotope's tabulated quadrupole moment Q (Stone, IAEA, INDC(NDS)-0833, 2021). A site's number counts its element's sites in the structure's order."], "caution": "Some of these results are doubtful; see the notes after them.", "structure": {"cell": {"a": 9.465, "b": 9.73, "c": 10.048}, "sites": [["Y", "8l", 0, 0.1891, 0.2293], ["Y", "8m", 0.3025, 0, 0.3245], ["Y", "8n", 0.2832, 0.1796, 0], ["Cu", "2a", 0, 0, 0], ["Cu", "4g", 0, 0.3576, 0], ["Cu", "4j", 0.5, 0, 0.121], ["Al", "2c", 0.5, 0.5, 0]], "relaxed_in": "r²SCAN", "starting_structure": "a guess, made by putting other elements into a known structure and scaling its cell"}, "values": {"sites": {"Y1": {"Vzz_1e21_V_per_m2": -5.09, "asymmetry": 0.9}, "Y2": {"Vzz_1e21_V_per_m2": 1.1, "asymmetry": 0.34}, "Y3": {"Vzz_1e21_V_per_m2": -6.43, "asymmetry": 0.05}, "Cu1": {"Vzz_1e21_V_per_m2": -2.71, "asymmetry": 0.79, "Vzz_axis": "along a", "isotope": "63Cu", "quadrupole_coupling_size_MHz": 14.4, "highest_NQR_line_MHz": 7.91}, "Cu2": {"Vzz_1e21_V_per_m2": 5.1, "asymmetry": 0.68, "Vzz_axis": "along c", "isotope": "63Cu", "quadrupole_coupling_size_MHz": 27.1, "highest_NQR_line_MHz": 14.6}, "Cu3": {"Vzz_1e21_V_per_m2": -5.9, "asymmetry": 0.39, "Vzz_axis": "along b", "isotope": "63Cu", "quadrupole_coupling_size_MHz": 31.4, "highest_NQR_line_MHz": 16.1}, "Al": {"Vzz_1e21_V_per_m2": -1.01, "asymmetry": 0.85, "isotope": "27Al", "quadrupole_coupling_size_MHz": 3.57, "highest_NQR_line_MHz": 0.966}}}, "ground_state": {"method": "r²SCAN", "program": "dft", "energy_above_hull_meV_per_atom": 13, "magnetic_order": "none"}, "notes_on_the_results": {"notes": ["By Löwdin's projections, Cu1's d orbitals hold 9.70 electrons, and dxy + dx²−y² − (dxz + dyz)/2 − dz² is 0.00, with z along the axis of Vzz; Cu2's d orbitals hold 9.67 electrons, and dxy + dx²−y² − (dxz + dyz)/2 − dz² is +0.01, with z along the axis of Vzz; Cu3's d orbitals hold 9.68 electrons, and dxy + dx²−y² − (dxz + dyz)/2 − dz² is −0.02, with z along the axis of Vzz. These counts move charge from anions to cations, so they compare only between sites with like neighbours, and to about 0.03 electron. A positive imbalance makes Vzz more positive, but uneven p orbitals, which aren't counted, often outweigh it.", "At Y1, Y2, Y3 and Al, a coarser mesh of k-points may change the gradient by up to a quarter, or by 0.04 × 10²¹ V/m² where it is small.", "Where the asymmetry is near 1, Vzz's sign and axis say little."]}, "run_times": {"this_property": ["r²SCAN single point with electric field gradients, 2 runs (18 atoms): 26 s (192 k-points) and 29 s (500 k-points) on 16 vCPUs.", "r²SCAN single point (18 atoms, 192 k-points): 17 s on 16 vCPUs (AMD EPYC).", "Together these used 19 vCPU-minutes."]}}